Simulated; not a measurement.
{"formula": "PbMg3Br8", "space_group": "R-3m", "property": "relaxed structure and formation energy", "method": {"name": "r²SCAN+rVV10", "program": "dft", "known_error": "On layered crystals in our tests, it missed measured formation enthalpies by 0.08 eV per atom and volumes by 1.9% on average. Its competing phases and elements may have used any of our builds. Put on one zero, their energies agreed within 0.13 meV per atom in nine of ten, but about one magnetic run in fifty ended in another state."}, "notes": ["A learned potential took the relaxation's first steps, and DFT finished it. No distortion of lower symmetry was looked for, except any that an order of spins or orbitals brings, so the crystal may be unstable against one.", "The values with spin–orbit coupling rest on a further run, with no atom moved. All the others leave it out. In our tests on four compounds of Pb, formation energies lay 0.12 eV per atom below measured enthalpies on average without the coupling, and 0.03 below with it.", "The hull is built from a list of measured and predicted phases of these elements, in the same method. Most of those were relaxed by a learned potential and then loosely by DFT, which in a few left the potential's cell as it was.", "Without spin–orbit coupling, which lowers free atoms of Tl, Pb, Bi and Po, the cohesive energy is too high.", "A label such as Br1 counts that element's sites, in the structure's order.", "The formation energy is relative to fcc Pb, hcp Mg and solid Br₂.", "Our list of phases has no other structure of this formula, so none was compared.", "Without spin–orbit coupling, the gap in r²SCAN+rVV10 of a halide of Tl or Pb is typically about 10% too narrow.", "With spin–orbit coupling a gap in r²SCAN+rVV10 is usually too narrow, so it needn't be nearer the real one than the gap without."], "values": {"formation_energy_eV_per_atom": -1.5, "energy_above_hull_meV_per_atom": 46, "cohesive_energy_eV_per_atom": 3.2, "band_gap_eV": 3.77, "gap_is_direct": false, "least_direct_gap_eV": 4.17, "density_g_per_cm3": 4.38, "volume_Å3_per_atom": 29.06, "magnetic_order": "none", "formation_energy_with_spin_orbit_eV_per_atom": -1.474, "band_gap_with_spin_orbit_eV": 3.17, "least_direct_gap_with_spin_orbit_eV": 3.61, "dimensions_of_bonding": 2, "is_polar": false, "nearest_neighbours_Å": {"Mg–Br": 2.69, "Pb–Br": 2.96}, "neighbours": {"Pb": "6 Br at 2.96 Å [PbBr₆ octahedron, angles 85 to 95°]", "Mg": "6 Br (4 at 2.69 and 2 at 2.75 Å) [MgBr₆ octahedron, angles 85 to 95°]", "Br1": "3 Mg at 2.75 Å", "Br2": "2 Mg at 2.69 Å and 1 Pb at 2.96 Å"}, "lowest_mixture_of_other_formulas": [{"formula": "MgBr2", "space_group": "P-3m1", "share_of_atoms": 0.75, "formation_energy_eV_per_atom": -1.71, "structure_is_from": "the Materials Project"}, {"formula": "PbBr2", "space_group": "Pnma", "share_of_atoms": 0.25, "formation_energy_eV_per_atom": -1.055, "structure_is_from": "the Materials Project"}], "energy_above_that_mixture_meV_per_atom": 46}, "structure": {"cell": {"a": 8.012, "c": 18.82}, "sites": [["Pb", "3a", 0, 0, 0], ["Mg", "9e", 0.5, 0, 0], ["Br", "6c", 0, 0, 0.2541], ["Br", "18h", 0.1513, 0.8487, 0.5851]], "relaxed_in": "r²SCAN+rVV10", "before_relaxation": {"source": "a calculated one from the Alexandria database", "space_group": "C2/m", "cell": {"a": 14.063, "b": 8.116, "c": 8.501, "beta": 124.63}, "sites": [["Pb", "2a", 0, 0, 0], ["Mg", "2b", 0, 0.5, 0], ["Mg", "4e", 0.25, 0.25, 0], ["Br", "4i", 0.2582, 0, 0.2212], ["Br", "4i", 0.2602, 0, 0.787], ["Br", "8j", 0.0151, 0.2732, 0.7786]]}}, "notes_on_the_results": {"notes": ["The crystal's relaxation began in space group C2/m with 12 atoms in the primitive cell, and ended within 0.03 Å of the higher symmetry of space group R-3m.", "Through its 6 Br, Pb shares edges with 6 Mg. Through its 6 Br, Mg shares edges with 2 Pb and 4 Mg.", "The strongest bonds, judged by their lengths, form layers, and the shortest contact between those is Br–Br at 3.83 Å.", "No moments survive from a start with parallel spins.", "The band gap is indirect, from a point near k = (0.22, 0.39, 1) to a point near k = (0, 0, 0.5). The least direct gap lies at the zone-boundary point k = (0.5, 0, 0.5). Here k is in the reciprocal axes of the conventional cell."]}, "run_times": {"relaxation_and_ground_state": ["The learned potential PET-MAD, first guess at the structure, which DFT may not use (12 atoms): 13 s on 4 vCPUs (Intel Xeon).", "r²SCAN+rVV10 single point, 2 runs (12 atoms): 7 s (24 k-points) and 14 s (3×3×3 k-mesh, spin-polarised) on 4 vCPUs (Intel Xeon).", "r²SCAN+rVV10 relaxation, 2 runs (12 atoms): 10 s (3×3×3 k-mesh, 6 steps) and 10 s (5×5×5 k-mesh, 2 steps) on 16 vCPUs (Intel Xeon).", "r²SCAN+rVV10 single point with band energies, 2 runs (12 atoms, 3×3×3 k-mesh): 9 s (bands at 78 k-points) and 13 s (bands at 86 k-points) on 16 vCPUs (Intel Xeon).", "r²SCAN+rVV10+SOC single point with band energies, 2 runs (12 atoms, 24 k-points): 12 s (with a search for the band edges over many further k-points) and 17 s (bands at 11 k-points) on 16 vCPUs (Intel Xeon).", "Together these used 21 vCPU-minutes."]}}